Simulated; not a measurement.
{"film": "amorphous In–Ga–Zn oxide (In:Ga:Zn = 1:3:2)", "defect": "one added H", "series": "Added H atoms in amorphous In–Ga–Zn oxide (In:Ga:Zn = 1:3:2), from site to site", "method": "Plane-wave PAW DFT in our DFT code, at the one k-point (¼, ¼, ¼) and at the film's own fixed lattice. r²SCAN found the structures, with the middle of a smooth cutoff at 330 eV in the searches and then at 540 eV. HSE06, DD-PBE0 and HISS are single points at those structures, at 510 eV. DD-PBE0 has 1/ε∞ = 0.294 of exact exchange, by the film's calculated ε∞, and HISS is a double range-separated hybrid. An even number of electrons was relaxed without spin, and then tested for a lower magnetic state in r²SCAN, but in the hybrids only at saddles with a narrow gap. \"HSE06, relaxed\" is no single point, but has each structure converged again in HSE06. At each charge DFT relaxed starting structures about the site, and for a full shell that stayed there a learned potential proposed more. The lowest form at the site was taken, which needn't be the lowest in the cell. Where hops were searched, it then settled, step by step, into any lower minimum that it reaches with its electrons kept, either over less than 0.2 eV or, if that minimum is no hop away, by a way no higher than its lowest hop. Values are for the settled form unless they say otherwise. H was searched throughout one sphere, of radius 3.5 Å about an O, so its forms lie at different places. At +1 it's a hydroxyl. At −1 it was searched as H⁻ on metal, and separately as a hydroxyl beside two electrons that metals trap within 4.2 Å of the H, and a level takes the lower of those in each method unless it says otherwise. That second search mostly began by drawing two metals together as the O between them made way. It had no learned potential, hops or settling, so how fast its form arises is unknown, and charge 0 wasn't started from it. A formation energy has the Fermi level at the conduction edge, counts O from ½O₂ and H from ½H₂ at rest, and has Kumagai and Oba's correction for a charge's images. A level (q/q′) is the Fermi level at which those charges tie. Levels are counted from the same method's conduction edge in the perfect cell, with its atoms at rest, so a negative one is in the gap and a positive one in the band. That edge is at Γ, from a 2×2×2 mesh. Electrons that spread over more than a quarter of the atoms are the band's, and give no value. Atoms' shares and charges, lengths and harmonic wavenumbers are r²SCAN's. A free energy adds the ideal gas and three modes for each atom that comes or goes, and no other change in the film's vibrations or edges. To see whether the glass itself had relaxed, each full shell's form was undone, with any missing O put back in the best of up to 25 holes. A form one hop away wasn't, and may include such a gain. It's the end of one of the lowest few hops, and others may end lower. In, Ga and Zn count as bonded to O within 2.65, 2.35 and 2.5 Å, and to H within 2.45, 2.2 and 2.25. A bond to O is broken or made if it passes that by 0.15 Å on both sides. Coordinates are in Å from the O, the vacant site, the H or the middle of two H.", "film's_making": "The film is modelled by 8 cubic, periodic and stoichiometric cells of 168 atoms, with no surface and no hydrogen of their own. A learned potential cooled each from a melt, at 10 K/ps from 1,900 to 700 K, at no pressure. r²SCAN relaxed the cells to zero pressure, though a cube keeps a shear stress of about 1 GPa, and aged them: it put a vacancy (neutral, and +2) or a proton at each O, or a hydride beside each metal atom, relaxed, undid that and relaxed again, and kept any form that was over 0.04 eV lower with no O–O or metal–metal bond. A wider search can still find lower ones. A sputtered or ALD film isn't made so, and its structure may differ.", "known_errors": "At 34 sites r²SCAN's search was repeated with twice the effort and another seed. Of their 60 forms, 49 kept their energy within 0.05 eV. Seven came out lower, by up to 0.4 eV (about 30% of r²SCAN's gap), and four higher, by up to 0.75. Forms in five compositions were relaxed again in cells eight times as large, in r²SCAN at the lower cutoff and with no new search. Some bare vacancies then gave their electrons to the band, and fell by 0.4 to 1.5 eV (30% of r²SCAN's gap or more), so the small cell can hold forms that a film wouldn't. They were all three neutral ones whose filled level lay within 0.3 eV of the conduction edge, three of 13 from there to 0.7, and seven of nine at +1 within 0.6, but none of 13 deeper forms. With electrons kept at the defect, 39 levels moved by 0.05 eV (root mean square; 4% of that gap), and 81 formation energies by 0.06, but 20 others, in which more than five atoms move over 0.5 Å, by 0.18 (15%). At the same structures, 16 r²SCAN levels differed in VASP by 0.04 eV, and 40 formation energies by 0.07 (root mean squares; 3 and 5% of the gap). From each method's conduction edge, 29 levels lay on average 0.57 eV higher in r²SCAN than in the RPA with G₀W₀'s edge, and 0.40 higher in HSE06 (19 and 14% of G₀W₀'s gap). DD-PBE0's and HISS's differed from the RPA's by 2 and 5% of it (root mean squares), though their gaps are 17% wider. Those tests were made before the hydroxyl was searched at −1. With about twice the starts its energy stayed within 0.05 eV at 17 of 24 sites, fell at six, by up to 0.3 eV (about 25% of r²SCAN's gap), and rose at one, by 0.4. A site then also starts from the whole cell's other minima, which lowered about one in eight, by a median of 0.3 eV and up to 1.2. Others may be missed by as much. In cells eight times as large, 20 forms with two electrons trapped beside one H were relaxed again too. Five of the nine whose filled level lay over r²SCAN's conduction edge or within 0.3 eV of it gave them to the band, but none of 11 deeper ones. With their electrons kept, their levels moved by 0.05 eV (root mean square; 3% of r²SCAN's gap). With the hydroxyl, 13 r²SCAN levels differed in VASP by 0.02 eV (2% of the gap), and 11 lay on average 0.57 eV over the RPA's, HSE06's 0.36 over, DD-PBE0's 0.04 under and HISS's 0.06 over (19, 12, 1 and 2% of G₀W₀'s gap). The correction for images puts its whole charge at the H, which by a model of two point charges lowers its level by about 0.02 eV.", "lab_check": "We found no measured thermodynamic level or formation energy of this defect in an amorphous film, so those and their trends with composition are unchecked. r²SCAN and HSE06 make H a shallow donor in crystalline ZnO, In₂O₃ and β-Ga₂O₃, as H or muonium is observed to be, while DD-PBE0 and HISS put its (+1/−1) level 0.3 eV under β-Ga₂O₃'s conduction edge. In dense amorphous InGaZnO₄ each method makes the lowest H⁺ stabler than the lowest H⁻ up to the conduction edge, in all eight cells, and in HSE06 no neutral atom was stable at any of 58 sites, as measured carriers and muons imply. A hydroxyl beside two trapped electrons, which was searched after that check, is stabler than the cell's lowest H⁺ at the edge in one of them in DD-PBE0 and HISS, and in none in r²SCAN or HSE06. With no bar set, H⁻'s filled level there (at the 50 or so sites where it stood out from the valence band) was on average 27% shallower in HSE06 than a measured state that grows with H but may be OH's, and 3 to 6% deeper in HISS and DD-PBE0. Five of hydrogen's harmonic wavenumbers in crystalline ZnO and In₂O₃ were 5.3% from measured ones in r²SCAN (root mean square, with the stretches' anharmonicity taken out), which just misses our bar of 5%. HSE06's gap of amorphous InGaZnO₄ is 21% under measured ones, and DD-PBE0's and HISS's are 8 to 9% over.", "cell": {"atoms": "In12 Ga36 Zn24 O96", "side_Å": 12.81, "film's_density_g/cm³": 5.48}, "site": "cell 2, site 167, an O that was chosen at random, apart from its cell's others", "cell's_gap_eV": {"r²SCAN": 1.63, "HSE06": 2.78, "DD-PBE0": 3.92, "HISS": 3.7, "HSE06, relaxed": 2.83}, "calculated_static_permittivity_in_the_correction": 11.3, "charges": [{"charge": "+1", "starting_structures": "57, of which 11 went to another place or bonding", "hydrogen_is": "a hydroxyl", "hydrogen": [{"nearest_O_Å": 1.013, "next_O_Å": 1.62, "between_those_O_Å": 2.64, "nearest_O's_metals": "Ga at 1.97 Å (4 O), Zn at 2.00 Å (4 O), Zn at 2.08 Å (4 O)", "Bader_charge_e": 0.63}], "from_the_chosen_site_Å": 3.29, "film's_change": {"furthest_move": "O by 0.55 Å", "move_over_0.5_Å": "1 O"}, "atoms_within_3.5_Å_xyz": "H 0.00 0.00 0.00; O 0.12 -0.03 -1.01; O -0.10 0.06 1.62; Ga 1.89 0.72 -1.43; O 1.64 1.93 0.11; Zn 0.17 -1.91 -1.69; Zn -1.65 1.27 1.57; Zn -1.53 0.67 -2.06; Zn 1.54 0.99 1.97; Ga 0.17 -1.71 2.16; O 1.63 -2.10 1.09; O -2.93 0.01 0.73; O -1.65 2.41 -1.41; O -1.34 -2.61 1.68; In -0.02 3.39 -0.38; O 1.69 -1.29 -2.71", "H's_wavenumbers_cm⁻¹": [2782, 1212, 1115], "formation_energy_eV": {"r²SCAN": -0.72, "HSE06": -0.5, "DD-PBE0": -0.03, "HISS": -0.13, "HSE06, relaxed": -0.47}, "of_which_the_images'_correction_in_r²SCAN_eV": 0.13}, {"charge": "0", "searched_without": "any start from the hydroxyl beside trapped electrons, which with one electron may be a form too, and the lowest", "starting_structures": "3, of which 1 trapped their charge elsewhere in the film and 1 gave electrons to the conduction band", "hydrogen_is": "H on metal", "hydrogen": [{"nearest_O_Å": 2.379, "its_metals": "Zn at 1.79 Å (4 O), Ga at 1.96 Å (5 O)", "Bader_charge_e": -0.22}], "from_the_chosen_site_Å": 3.54, "film's_change": {"furthest_move": "Zn by 0.67 Å", "move_over_0.5_Å": "1 Zn and 1 O", "bonds_broken": "1 In–O and 2 Zn–O", "bonds_made": "1 Zn–O"}, "formation_energy_eV": {"r²SCAN": 2.04, "HSE06": 2.47, "DD-PBE0": 2.56, "HISS": 2.8, "HSE06, relaxed": 2.35}}, {"charge": "−1", "searched_as": "H⁻ on metal", "starting_structures": "45, of which 2 went to another place or bonding and 1 gave electrons to the conduction band", "hydrogen_is": "H on metal", "hydrogen": [{"nearest_O_Å": 2.605, "its_metals": "Ga at 1.60 Å (4 O)", "Bader_charge_e": -0.46}], "from_the_chosen_site_Å": 3.28, "film's_change": {"furthest_move": "O by 0.88 Å", "move_over_0.5_Å": "2 O, 1 Zn and 1 Ga", "bonds_broken": "1 In–O, 1 Ga–O and 1 Zn–O", "bonds_made": "1 In–O, 2 Ga–O and 2 Zn–O"}, "atoms_within_3.5_Å_xyz": "H 0.00 0.00 0.00; Ga -0.16 0.95 1.29; Zn 0.94 0.96 -2.01; Ga -2.08 -0.50 -1.20; O -1.05 -0.75 2.26; O -0.88 0.01 -2.50; Ga -0.91 -2.23 1.14; O -0.18 2.68 0.47; O -1.58 -2.14 -0.61; O 1.69 0.77 2.00; O -2.65 0.82 -0.02; O 2.35 1.47 -0.81; Ga 2.97 0.57 0.62; O 0.76 -2.97 1.22; O 3.11 -1.27 0.71", "H's_wavenumbers_cm⁻¹": [1704, 795, 724], "highest_filled_Kohn–Sham_level_with_over_8%_on_H,_where_near_or_over_the_valence_edge_eV": {"r²SCAN": -1.65, "HSE06": -2.61, "DD-PBE0": -3.72, "HISS": -3.48, "HSE06, relaxed": -2.67}, "formation_energy_eV": {"r²SCAN": 0.39, "HSE06": 0.31, "DD-PBE0": -0.14, "HISS": 0.12, "HSE06, relaxed": 0.29}, "of_which_the_images'_correction_in_r²SCAN_eV": 0.08, "to_add_for_a_free_energy_eV": {"for its H, against 0.05 bar of H₂": {"100 °C": 0.32}}}, {"charge": "−1", "searched_as": "a hydroxyl beside two trapped electrons", "starting_structures": "93, of which 19 gave electrons to the conduction band and 6 went to another place or bonding. The structure given was relaxed from a minimum of another search in this cell", "hydrogen_is": "a hydroxyl", "hydrogen": [{"nearest_O_Å": 0.993, "next_O_Å": 1.67, "between_those_O_Å": 2.42, "nearest_O's_metals": "Ga at 2.07 Å (5 O), In at 2.19 Å (6 O), Zn at 2.26 Å (4 O)", "Bader_charge_e": 0.61}], "trapped_electrons": {"of_the_highest_filled_level": "In with 3 O has 31% (and gains 0.86 e), Zn with 4 O has 13% (and gains 0.19 e)", "closest_of_those_metals": "In–Zn at 2.64 Å, against 3.08 in the perfect film"}, "from_the_chosen_site_Å": 2.91, "film's_change": {"furthest_move": "O by 2.05 Å", "move_over_0.5_Å": "4 O and 1 Zn", "bonds_broken": "2 In–O", "bonds_made": "2 Ga–O"}, "atoms_within_3.5_Å_xyz": "H 0.00 0.00 0.00; O 0.71 0.69 -0.08; O -0.49 -1.14 -1.12; Ga 1.24 -0.55 -1.65; O -0.44 -0.72 2.09; Zn 1.30 0.20 2.04; In -0.54 2.47 -0.33; Zn -2.12 0.18 1.57; Zn -2.06 -0.35 -1.96; O -2.00 1.50 -1.52; O -1.83 2.16 1.39; O 2.89 -1.21 -0.92; Zn -0.43 -2.94 -1.62; Ga -0.24 -2.55 2.23; O 1.18 -3.04 1.13", "H's_wavenumbers_cm⁻¹": [3189, 1143, 866], "trapped_electrons'_Kohn–Sham_level_eV": {"r²SCAN": -0.39, "HSE06": -0.99, "DD-PBE0": -1.96, "HISS": -1.47, "HSE06, relaxed": -1.05}, "formation_energy_eV": {"r²SCAN": 0.49, "HSE06": 0.16, "DD-PBE0": -0.33, "HISS": -0.13, "HSE06, relaxed": 0.12}, "of_which_the_images'_correction_in_r²SCAN_eV": 0.09, "relaxed_at_+1,_in_r²SCAN_at_the_lower_cutoff": {"over_the_form_given_at_+1_eV": 0.59, "film's_furthest_atom_from_its_first_place_Å": 2.08}}], "level_(+1/−1)_from_the_conduction_edge_eV": {"r²SCAN": 0.56, "HSE06": 0.33, "DD-PBE0": -0.15, "HISS": 0.0, "HSE06, relaxed": 0.3}, "that_level_with_each_form_at_−1_eV": {"searched as H⁻ on metal": {"r²SCAN": 0.56, "HSE06": 0.41, "DD-PBE0": -0.06, "HISS": 0.12, "HSE06, relaxed": 0.38}, "searched as a hydroxyl beside two trapped electrons": {"r²SCAN": 0.61, "HSE06": 0.33, "DD-PBE0": -0.15, "HISS": 0.0, "HSE06, relaxed": 0.3}}, "stable_charge_at_the_conduction_edge,_before_any_hop": {"r²SCAN": "+1", "HSE06": "+1", "DD-PBE0": "−1", "HISS": "−1", "HSE06, relaxed": "+1"}, "those_methods_agree_on_it": false, "repeats": [{"method": "Exact exchange with RPA correlation in our DFT code, on r²SCAN's orbitals, with a screening cutoff of 200 eV and at the same k-point and structures. The program warns of so coarse a mesh, but in one InGaZnO₄ cell a 2×2×2 one moved a level and two barriers by under 0.01 eV (about 1% of a barrier). The gap and the edge are G₀W₀'s, on r²SCAN, with a 2×2×2 mesh and a screening cutoff of 100 eV, and the images' correction is r²SCAN's.", "cell's_gap_eV": 3.35, "level_(+1/−1)_with_the_first_form_at_−1,_from_the_conduction_edge_eV": -0.14}], "notes": ["In the second form at −1, the film doesn't go back once the defect is undone, but in r²SCAN stays 0.29 eV over where it began."], "note_on_the_runs": "A run of rough relaxations has up to four, with the time of all and the steps of the longest.", "run_times": ["rough r²SCAN relaxations of a search, in our DFT code, 31 runs (168 to 169 atoms): 31 to 753 s each on 8 vCPUs (AMD EPYC, Intel Xeon).", "relaxations with a learned potential, and not DFT, 2 runs (169 atoms): 4 to 9 s each on one shared H100.", "rough r²SCAN relaxations of a search, in our DFT code, 30 runs (168 to 169 atoms): 130 to 3,343 s each on 4 vCPUs (AMD EPYC, AMD EPYC 9755, Intel Xeon).", "r²SCAN relaxation and single point, in our DFT code, 7 runs (168 to 169 atoms): 171 to 814 s each on 8 vCPUs (AMD EPYC, AMD EPYC 9755, Intel Xeon).", "single points in HSE06, DD-PBE0, HISS, with the search for lower states, in our DFT code, 2 runs (168 to 169 atoms): 41 to 47 s each on one H200.", "HSE06 relaxation and single point, in our DFT code (169 atoms): 21 s on one H200.", "r²SCAN force constants by finite differences, in our DFT code, 3 runs (169 atoms): 350 to 640 s each on 8 vCPUs (AMD EPYC, AMD EPYC 9755).", "single points in HSE06, DD-PBE0, HISS, with the search for lower states, in our DFT code, 3 runs (169 atoms): 40 to 145 s each on one H100.", "HSE06 relaxation and single point, in our DFT code, 4 runs (168 to 169 atoms): 20 to 47 s each on one H100.", "the molecule H₂ in each method, in our DFT code (2 atoms): 68 s on one H200.", "single point with r²SCAN, then GW, in our DFT code (168 atoms): 34 s on one H200.", "single point with r²SCAN, then the RPA, in our DFT code (169 atoms): 81 s on one H200.", "single point with r²SCAN, then the RPA, in our DFT code (169 atoms): 89 s on one H100.", "single points in r²SCAN, HSE06, DD-PBE0, HISS, with the search for lower states, in our DFT code (168 atoms): 127 s on one H200.", "single points in HSE06, with the search for lower states, in our DFT code (168 atoms): 43 s on one H200."]}